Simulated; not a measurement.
{"formula": "Cu(NH3)2CO3", "space_group": "P2_1/c", "property": "magnetic ground state among collinear orders", "method": {"name": "r²SCAN+rVV10", "program": "dft", "known_error": "On insulators without a U in our tests, it told rightly whether a magnet has a net moment or is an antiferromagnet in 124 of 135, missed measured ordered moments by 0.4 μB on average, and gave an order to 9 of 22 that really have none. Its competing phases and elements may have used one too. Put on one zero, their energies agreed within 0.13 meV per atom in nine of ten, but about one magnetic run in fifty ended in another state."}, "notes": ["The moments are spins alone, and a site's is that within a sphere whose radius is about 0.4 of its atom's shortest bond.", "A label such as O1 counts that element's sites, in the structure's order.", "r²SCAN binds monovalent Cu in oxides too weakly against divalent Cu and the metal, by about 0.1 eV for each Cu atom in our test against measurement. So it makes Cu₂O unstable against CuO and Cu, though the real one is stable.", "Without a U, the gap in r²SCAN+rVV10 of a compound with moments on an open d shell can be several times too narrow."], "caution": "Some of these results are doubtful; see the notes after them.", "structure": {"cell": {"a": 5.595, "b": 10.549, "c": 7.174, "beta": 96.79}, "sites": [["Cu", "4e", 0.1322, 0.0709, 0.187], ["C", "4e", 0.2692, 0.2541, 0.518], ["O", "4e", 0.0621, 0.2432, 0.0836], ["O", "4e", 0.351, 0.1562, 0.4477], ["O", "4e", 0.3853, 0.1388, 0.0345], ["N", "4e", 0.1843, 0.5388, 0.2209], ["N", "4e", 0.264, 0.6008, 0.7347], ["H", "4e", 0.1344, 0.6636, 0.763], ["H", "4e", 0.1802, 0.021, 0.6084], ["H", "4e", 0.2909, 0.0052, 0.8271], ["H", "4e", 0.2754, 0.618, 0.1892], ["H", "4e", 0.3478, 0.6332, 0.6248], ["H", "4e", 0.3902, 0.6014, 0.8503]], "relaxed_in": "r²SCAN+rVV10", "starting_structure": "a calculated one from the Materials Project"}, "values": {"magnetic_order": "antiferromagnetic", "kind_of_order_is_decided_in_this_method": true, "net_moment_μB_per_formula_unit": 0.0, "site_moments_μB": {"Cu": [0.63, -0.63], "O1": [0.08, -0.08], "O3": [0.08, -0.08]}, "list_of_orders": [{"order": "the ground state's order (spins opposed in all of the Cu–Cu pairs at 3.27 Å, all at 5.11 Å, all at 5.21 Å and all at 5.38 Å)", "energy_meV_per_magnetic_atom": -1.4}, {"order": "spins opposed in all of the Cu–Cu pairs at 3.27 Å, none at 5.11 Å, half at 5.21 Å and all at 5.38 Å", "energy_meV_per_magnetic_atom": -1.4}, {"order": "spins opposed in all of the Cu–Cu pairs at 3.27 Å, all at 5.11 Å, none at 5.21 Å and all at 5.38 Å", "energy_meV_per_magnetic_atom": -1.3}, {"order": "spins opposed in all of the Cu–Cu pairs at 3.27 Å, all at 5.11 Å, none at 5.21 Å and none at 5.38 Å", "energy_meV_per_magnetic_atom": -1.0}, {"order": "parallel spins", "energy_meV_per_magnetic_atom": 0}]}, "ground_state": {"method": "r²SCAN+rVV10", "program": "dft", "energy_above_hull_meV_per_atom": 44}, "notes_on_the_results": {"notes": ["By their coarse meshes of k-points, the list's energies can be several meV off.", "Spins are opposed in all of the Cu–Cu pairs at 3.27 Å. The spins form alternating (010) layers, 1.5 to 3.8 Å apart.", "This is the lowest state found from 19 collinear starts. The list's distances and energies, per Cu, are from rougher runs with fewer k-points, on the structure relaxed from parallel spins. With the full k-points, and relaxed only where that promised a gain, this state lies 1.4 meV per Cu below parallel spins. Relaxing this order promised next to no gain, so its structure is the one to which the parallel start relaxed. The list leaves out further states, from −0.7 up."]}}